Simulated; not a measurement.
{"formula": "K2Cd(SeO3)2", "space_group": "R-3m", "property": "point defect", "of": {"defect": "N on O's site"}, "method": {"name": "HSE06 supercell at one k-point, with the atoms held where r²SCAN left them after a search in PBEsol, and corrected for its size", "program": "VASP 6.6.1, with our DFT code for the band gap and the permittivities, and pydefect 0.10.1 for the correction"}, "notes": ["Charges from +1 to −1 were calculated, in a supercell of 66 atoms whose images lie 10.7 Å apart. There, at one mean-value k-point, away from Γ, VASP relaxed ten defect structures with PBEsol, and then, with r²SCAN, the best at each charge that the defect held. A relaxation stops, often at its first step in the second functional, once it is predicted to gain under 4 meV more in the first or 8 meV in the second, and that gain is counted. One that runs out of steps may have up to 50 meV left. The size correction (after Kumagai and Oba) uses a static permittivity of 5.0 to 10.4 by axis.", "Only the nearest neighbours are listed, so longer bonds may be left out.", "The remaining notes are on the crystal's structure and ground state.", "The gap in r²SCAN is typically 20 to 30% too narrow, by our tests."], "caution": "Some of these results are doubtful; see the notes after them.", "values": {"host_band_gap_eV": 5.47, "stable_charges": [1, 0, -1], "transition_levels": [{"charges": "+1/0", "above_valence_band_eV": 0.95, "below_conduction_band_eV": 4.52}, {"charges": "0/-1", "above_valence_band_eV": 2.27, "below_conduction_band_eV": 3.2}]}, "structure": {"cell": {"a": 5.699, "c": 18.914}, "sites": [["K", "6c", 0, 0, 0.196], ["Cd", "3a", 0, 0, 0], ["Se", "6c", 0, 0, 0.3762], ["O", "18h", 0.1561, 0.8439, 0.5861]], "relaxed_in": "r²SCAN", "starting_structure": "a measured one from the Crystallography Open Database"}, "ground_state": {"method": "r²SCAN", "program": "our DFT code", "energy_above_hull_meV_per_atom": 0, "magnetic_order": "none"}, "notes_on_the_results": {"notes": ["VASP then ran HSE06 on three of the defect's structures and on the perfect cell, with the atoms held. Those are the states that were stable in r²SCAN or might become so, and the hybrid hasn't tested any other charge. The valence-band top is the perfect cell's highest level, moved by r²SCAN's step from its k-point to the true top, and the gap of 5.5 eV is HSE06's by our DFT code.", "As the Fermi level rises through the gap, the defect's charge goes from +1 to 0, then −1. (+1/0) lies 0.95 eV above the valence-band top and 4.52 eV below the conduction-band bottom. (0/−1) lies 2.27 eV above the valence-band top and 3.20 eV below the conduction-band bottom.", "Counting from the valence-band top, the study from r²SCAN's energies, in the same gap, has (+1/0) at 1.07 eV; (0/−1) at 2.26 eV.", "At a charge of −1, it has 1 Se at 1.69 Å and 1 Cd at 2.19 Å, where O had 1 Se at 1.70 Å and 1 Cd at 2.32 Å. At a charge of 0, with one unpaired electron and 60% of the atoms' spin on one N, it has 1 Se at 1.69 Å and 1 Cd at 2.27 Å, where O had 1 Se at 1.70 Å and 1 Cd at 2.32 Å. At a charge of +1, it has 1 Se at 1.63 Å, where O had 1 Se at 1.70 Å, and one Se atom has moved 1.0 Å off its site.", "At a charge of +1, HSE06 leaves a force of 1.3 eV/Å, net of any in the perfect cell, on an atom, so that state might gain up to some tenths of an eV by relaxing.", "HSE06 often makes so wide a gap too narrow, by a few tenths of an eV or, in the widest, by over 2 eV, so levels may lie further from one edge or both than is given, and one just inside the true gap may be missed."], "on_the_method": {"known_error": "Only two deep acceptors' levels were checked, which were 0.06 and 0.13 eV deeper than measured."}}, "run_times": {"this_property": ["Our DFT code, r²SCAN single point (11 atoms, 4×4×4 k-mesh): 6 s on 4 vCPUs (Intel Xeon).", "Our DFT code, HSE06 single point with band energies (11 atoms, 36 k-points, bands at 3 k-points): 32 s on 16 vCPUs (Intel Xeon).", "Our DFT code, r²SCAN single point with band energies (11 atoms, 100 k-points, bands at 4 k-points): 9 s on 4 vCPUs (Intel Xeon).", "Our DFT code, r²SCAN DFPT Γ-point phonons, permittivity and Born charges with their ground state (11 atoms, 4×4×4 k-mesh, further k-points of its own for the field's response): 27 s on 16 vCPUs (Intel Xeon).", "pydefect, finite-size charge corrections, 11 runs: 2 to 3 s each on 4 vCPUs, summing to 26 s.", "Its runs, timed or not, include those on the perfect crystal, and the semilocal search for the defect's structures."]}}